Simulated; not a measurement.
{"formula": "Cu6ZnSi", "space_group": "P-6m2", "property": "relaxed structure and formation energy", "method": {"name": "r²SCAN", "program": "dft", "known_error": "On alloys and other crystals with few anions or none in our tests, it missed measured formation enthalpies by 0.05 eV per atom and volumes by 1.5% on average. Its competing phases and elements may have used any of our builds. Put on one zero, their energies agreed within 0.13 meV per atom in nine of ten, but about one magnetic run in fifty ended in another state."}, "notes": ["A learned potential took the relaxation's first steps, and DFT finished it. No distortion of lower symmetry was looked for, except any that an order of spins or orbitals brings, so the crystal may be unstable against one.", "The hull is built from a list of measured and predicted phases of these elements, in the same method. Most of those were relaxed by a learned potential and then loosely by DFT, which in a few left the potential's cell as it was.", "In our tests the cohesive energies of 22 transition metals missed by 0.4 eV per atom on average, and a compound carries its elements' errors in proportion.", "The states at the Fermi level are averaged over about 0.1 eV.", "A label such as Cu1 counts that element's sites, in the structure's order.", "The formation energy is relative to fcc Cu, hcp Zn and diamond Si.", "Our list of phases has no other structure of this formula, so none was compared."], "values": {"formation_energy_eV_per_atom": -0.072, "energy_above_hull_meV_per_atom": 11, "cohesive_energy_eV_per_atom": 3.76, "band_gap_eV": 0.0, "states_at_fermi_level_per_eV_per_atom": 0.29, "unenhanced_sommerfeld_coefficient_mJ_per_K2_per_mol_of_atoms": 0.68, "density_g_per_cm3": 8.41, "volume_Å3_per_atom": 11.72, "magnetic_order": "none", "dimensions_of_bonding": 3, "is_polar": false, "nearest_neighbours_Å": {"Cu–Cu": 2.53, "Cu–Si": 2.54, "Cu–Zn": 2.55}, "neighbours": {"Cu1": "8 Cu (2 at 2.53, 4 at 2.55 and 2 at 2.58 Å), 2 Si at 2.54 Å and 2 Zn at 2.55 Å [anticuboctahedron]", "Cu2": "8 Cu (2 at 2.54, 4 at 2.55 and 2 at 2.57 Å), 2 Zn at 2.55 Å and 2 Si at 2.55 Å [anticuboctahedron]", "Zn": "12 Cu at 2.55 Å [anticuboctahedron]", "Si": "12 Cu (6 at 2.54 and 6 at 2.55 Å) [anticuboctahedron]"}, "shortest_distances_of_other_pairs_Å": {"Zn–Si": 3.61}, "lowest_mixture_of_other_formulas": [{"formula": "Cu4Si", "space_group": "P2_13", "share_of_atoms": 0.625, "formation_energy_eV_per_atom": -0.081, "structure_is_from": "our own calculations"}, {"formula": "Cu3Zn", "space_group": "Pm-3m", "share_of_atoms": 0.289, "formation_energy_eV_per_atom": -0.076, "structure_is_by_analogy": true}, {"formula": "Cu5Zn8", "space_group": "I-43m", "share_of_atoms": 0.086, "formation_energy_eV_per_atom": -0.126, "structure_is_from": "the Materials Project"}], "energy_above_that_mixture_meV_per_atom": 11}, "structure": {"cell": {"a": 5.107, "c": 4.151}, "sites": [["Cu", "3j", 0.4985, 0.5015, 0], ["Cu", "3k", 0.8323, 0.1677, 0.5], ["Zn", "1a", 0, 0, 0], ["Si", "1d", "1/3", "2/3", 0.5]], "relaxed_in": "r²SCAN", "before_relaxation": {"source": "a calculated one from the Alexandria database", "space_group": "P-6m2", "cell": {"a": 5.179, "c": 4.192}, "sites": [["Cu", "3j", 0.4988, 0.5012, 0], ["Cu", "3k", 0.8324, 0.1676, 0.5], ["Zn", "1a", 0, 0, 0], ["Si", "1d", "1/3", "2/3", 0.5]]}}, "notes_on_the_results": {"notes": ["The relaxed crystal is itself among the listed phases, one from Alexandria.", "No lower state came from starting with parallel spins."]}, "run_times": {"relaxation_and_ground_state": ["The learned potential PET-MAD, first guess at the structure, which DFT may not use (8 atoms): 13 s on 4 vCPUs (AMD EPYC).", "r²SCAN single point, 5 runs (8 atoms): from 7 s (441 k-points, light settings) to 38 s (1,200 k-points) on 4 vCPUs (Intel Xeon), summing to 97 s.", "r²SCAN relaxation (8 atoms, 576 k-points, 5 steps): 23 s on 4 vCPUs (Intel Xeon 6975P-C).", "r²SCAN single point with band energies (8 atoms, 640 k-points, bands at 209 k-points): 29 s on 4 vCPUs (AMD EPYC).", "Together these used 11 vCPU-minutes."]}}